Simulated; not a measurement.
{"formula": "HgSn3SbP", "space_group": "P2_1/m", "property": "surface energy and work function", "of": {"face": "(1 0 -1)", "termination": "Hg, with Sn at 1.12 Å beneath it as cut"}, "method": {"name": "r²SCAN+rVV10 on a slab", "program": "dft", "known_error": "In our r²SCAN tests, work functions were 0.2 eV too low on average and up to 0.7 (37 faces of 16 crystals), and five elements' mean surface energies within 21% of measurement; compounds' are untested."}, "notes": ["The surface stress is rough: in our test on one face of a metal, it went from 0.8 to 1.9 N/m with the mesh and the thickness.", "The cut isn't flat, but goes round some atoms.", "The cut breaks 12.3 Hg–Sn (3.13 to 3.16 Å) and 4.1 Sn–Sb (3.27 Å) bonds per nm², for the two new faces together.", "The slab is bare and stoichiometric. A learned potential (PET-OMat) chose its cut and starting positions, from which r²SCAN+rVV10 relaxed it. A reconstruction may have been missed, and no other thickness was tried.", "The values leave out spin–orbit coupling."], "structure": {"cell": {"a": 7.206, "b": 4.022, "c": 11.468, "beta": 102.54}, "sites": [["Hg", "2e", 0.1435, 0.25, 0.179], ["Sn", "2e", 0.0674, 0.25, 0.6812], ["Sn", "2e", 0.546, 0.25, 0.6796], ["Sn", "2e", 0.7359, 0.25, 0.0147], ["Sb", "2e", 0.7364, 0.25, 0.4455], ["P", "2e", 0.3799, 0.25, 0.8709]], "relaxed_in": "r²SCAN+rVV10", "starting_structure": "a calculated one from the Alexandria database", "slab": {"atoms": 24, "thickness_A": 13.3, "surface_cell": {"a": 4.02, "b": 12.15, "gamma": 90.0}}}, "values": {"surface_energy_J_per_m2": 0.43, "work_function_eV": 3.99, "tensile_surface_stress_averaged_over_directions_N_per_m": -0.5, "outer_atoms_move_out_from_slab_middle_A": {"Hg": -0.45}}, "ground_state": {"method": "r²SCAN+rVV10", "program": "dft", "energy_above_hull_meV_per_atom": 83, "magnetic_order": "none"}, "notes_on_the_results": {"notes": ["Another cut of this face gives 0.45 J/m²."]}, "run_times": {"this_property": ["The learned potential PET-OMat, first guess at the structure, which DFT may not use (12 atoms): 9 s on 4 vCPUs (AMD EPYC).", "The learned potential PET-OMat, screening and relaxations of candidate slabs, 3 runs (at most 112 atoms): from 51 s (1 face) to 4.6 min (13 faces) on 16 vCPUs (AMD EPYC), summing to 6.4 min.", "r²SCAN+rVV10 relaxation in a fixed cell (12 atoms, 45 k-points, cell with vacuum, 5 steps): 27 s on 4 vCPUs (AMD EPYC).", "r²SCAN+rVV10 single point, 4 runs (12 atoms): from 55 s (112 k-points, cell with vacuum) to 72 s (700 k-points) on 4 vCPUs, summing to 4.2 min.", "r²SCAN+rVV10 relaxation in a fixed cell, 4 runs (24 atoms, cell with vacuum): from 50 s (27 k-points, 7 steps) to 83 s (36 k-points, 8 steps) on 16 vCPUs (AMD EPYC), summing to 4.5 min.", "r²SCAN+rVV10 single point, 4 runs (24 atoms, 70 k-points, cell with vacuum): 22 to 47 s each on 16 vCPUs (AMD EPYC), summing to 2.4 min.", "Together these used 3.9 vCPU-hours.", "These runs were for 5 cuts of its faces together."]}}